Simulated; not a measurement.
{"formula": "SrCaYBiO6", "space_group": "P222", "property": "Bader charges", "method": {"name": "r²SCAN, with Bader's analysis of the density", "program": "our DFT code", "known_error": "In our tests on over 100 crystals, our DFT code's and VASP's mean charges of an element differed by 0.01 e in the median, and by about 0.3 e at most, in perchlorates, where our DFT code's match a calculation with all the electrons."}, "notes": ["A Bader charge is not an oxidation state: in a salt it's usually smaller, and in an alloy it also counts how the atoms share the space.", "Our own script averages the atoms' charges, and gives any maximum of the density on a bond between two like atoms of a non-metal or metalloid to those atoms.", "The values leave out spin–orbit coupling.", "The remaining notes are on the crystal's structure and ground state.", "The gap in r²SCAN is typically 20 to 30% too narrow, by our tests."], "caution": "The crystal's structure or ground state is in some doubt; see the notes after the results.", "values": {"mean_charges_e": {"Sr": 1.64, "Ca": 1.63, "Y": 2.22, "Bi": 2.62, "O": -1.35}, "mean_basin_volumes_Å3": {"Sr": 17.2, "Ca": 12.9, "Y": 12.0, "Bi": 12.1, "O": 15.2}}, "structure": {"cell": {"a": 8.361, "b": 8.344, "c": 8.33}, "sites": [["Sr", "1a", 0, 0, 0], ["Sr", "1b", 0.5, 0, 0], ["Sr", "1d", 0, 0, 0.5], ["Sr", "1h", 0.5, 0.5, 0.5], ["Ca", "1c", 0, 0.5, 0], ["Ca", "1e", 0.5, 0.5, 0], ["Ca", "1f", 0.5, 0, 0.5], ["Ca", "1g", 0, 0.5, 0.5], ["Y", "4u", 0.2503, 0.2525, 0.7494], ["Bi", "4u", 0.2499, 0.2533, 0.2508], ["O", "4u", 0.0074, 0.2183, 0.2964], ["O", "4u", 0.2186, 0.4925, 0.3149], ["O", "4u", 0.3084, 0.2018, 0.4911], ["O", "4u", 0.1964, 0.301, 0.0087], ["O", "4u", 0.2726, 0.0088, 0.1971], ["O", "4u", 0.4915, 0.2961, 0.198]], "relaxed_in": "r²SCAN", "starting_structure": "a calculated one from the Materials Project"}, "ground_state": {"method": "r²SCAN", "program": "our DFT code", "energy_above_hull_meV_per_atom": 33, "magnetic_order": "none"}, "notes_on_the_results": {"notes": ["The remaining notes are on the crystal's structure and ground state.", "The crystal's relaxation moved far from the starting structure.", "Another structure of this formula, one from the Materials Project in space group P-1, lies 30 meV per atom below the crystal."]}, "run_times": {"this_property": ["Our DFT code, r²SCAN single point with Bader charges (40 atoms, 96 k-points): 78 s on 16 vCPUs (Intel Xeon)."]}}